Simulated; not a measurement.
{"fragment": "Pt(cyclo[CH2CH2CHCHCH2CHCHCH])", "formula": "PtC8H11", "face": "PtSi(011)", "about": "Part of a network of reactions for the thermal atomic layer deposition of PtSi on itself. The slab was cut from the crystal at rev-vdW-DF2's lattice (a = 5.657, b = 3.626, c = 5.967 Å), and is 8.2 Å thick, with its lowest 50% of atoms held and Si outermost. In rev-vdW-DF2 it had the lowest surface energy of 37 endings of 9 low-index faces that aren't polar, each in its smallest cell, at chemical potentials midway between those of the film's equilibria with its two neighbouring solids. In rev-vdW-DF2's tests of this slab with Cl, CO and an adatom, a finer k-mesh than the energies' moved an energy of adsorption by up to 0.02 eV (1.4%), and more held layers by 0.11 eV (9.7%), where the percentages are of those energies' mean size.", "method": "Plane-wave PAW DFT. rev-vdW-DF2 made the structures and vibrations, from starts that learned potentials proposed, and r²SCAN+rVV10, optB88-vdW and RPBE are single points on those structures. optB88-vdW is close kin to rev-vdW-DF2, so their agreement shows little, and RPBE has no dispersion, so it binds large fragments too weakly. A star marks what is adsorbed. Each fragment is alone in its cell on a clean face, where a film that grows is crowded and rough. Energies are electronic, with no zero-point energy unless they say so. The slab is Pt48Si48, with its lowest 48 atoms held, in a cell of 1.58 nm² by 25 Å, with a dipole correction. Its k-mesh is 2×2 shifted for structures and 2×2 shifted for energies, which are extrapolated from a Gaussian smearing of 0.2 eV. Each energy had a search for lower electronic states. rev-vdW-DF2's also tested for a magnet, and the other methods have spin only where it found one. Free molecules and solids were relaxed in rev-vdW-DF2 too, in cells and meshes of their own, and each method has one cutoff for them and the slab. Atoms count as bonded within 1.22 times the sum of their covalent radii plus 0.1 Å, and hollows of different stacking aren't told apart. Wavenumbers are with the slab held still, so by the reduced mass the stretch of a bond to one of its atoms is too low, by up to about half where that atom is much the lighter.", "search": "The learned potential PET-MAD relaxed 112 starts, which were made by docking it at random sites. It then tried 96 changes to the lowest. Another learned potential relaxed 144 more starts. DFT relaxed 3 of the proposed structures.", "known_errors": ["Against 9 binding energies of H, O and small molecules on Ru, Rh and Ir, derived from measurements, the mean absolute error was 0.33 eV (29% of the mean size) in rev-vdW-DF2, 0.49 (43%) in r²SCAN+rVV10, 0.33 (29%) in optB88-vdW and 0.29 (25%) in RPBE. In rev-vdW-DF2, all of them were too strong. RPBE's error is mostly that of NH₃ and two alkanes, which it binds too weakly or not at all. In rev-vdW-DF2, 7 differences between them of over 0.2 eV (0.61 on average) were 25% off, and 100% had the right sign. So rev-vdW-DF2 missed our pass mark (0.2 eV and 25%, with differences under 50% off and 85% right in sign). Trends between faces are barely tested. No measured case had a halogen, a precursor or a large ligand, or was on Mo or a compound.", "In all 26 whole reactions that were checked against tabulated enthalpies (of metal halides, carbonyls and RuO₄), all four methods put the way from the gaseous precursor to the film too far uphill, by a mean 1.6 to 1.9 eV a molecule (47% to 57% of the mean size). Their spread doesn't show this error, and how it's shared among the steps is unknown.", "A random 75 early fragments were searched again, about three times as hard and from another seed. In rev-vdW-DF2 that found a state over 0.1 eV lower (3% of a mean formation energy) in 6 of them, by at most 0.8 eV. The larger ones among them had had about 50 to 65 starts on PET-MAD, where later ones have 112."], "first_starts_that_became_something_else_on_PET-MAD": {"Pt([CH]1[CH2][CH][CH]2[CH2][CH2][CH][CH]12)*": 7, "Pt([CH]1[CH][CH]2[CH2][CH2][CH][CH]2[CH2]1)*": 1}, "formation_energy_eV": {"reaction": "Pt(solid) + 8 CH4(g) → Pt(cyclo[CH2CH2CHCHCH2CHCHCH])* + 10.5 H2(g)", "rev-vdW-DF2": 6.22, "r²SCAN+rVV10": 6.85, "optB88-vdW": 6.24, "RPBE": 8.75, "range": "2.53 eV, 36% of their mean size (0.63 eV without RPBE)", "signs": "agree"}, "in_rev-vdW-DF2": {"bonded": "Pt to 2 Pt and 2 Si; C to 1 Si (×2)", "bonds_to_the_slab_Å": {"Pt1–Si(s)": [2.45, 2.97], "Pt1–Pt(s)": [2.77, 2.77], "C4–Si(s)": [1.97], "C9–Si(s)": [1.93]}, "own_bonds_Å": {"Pt1–C2": 2.23, "C2–C4": 1.51, "C4–C6": 1.54, "C6–C9": 1.55, "Pt1–C11": 2.15, "C9–C11": 1.53, "C11–C13": 1.52, "C13–C16": 1.54, "Pt1–C19": 2.19, "C2–C19": 1.42, "C16–C19": 1.52}, "bader_charge_e": -1.15, "bader_charges_e": {"Pt1": -0.08, "C2": -0.08, "C4": -0.55, "C6": 0.04, "C9": -0.61, "C11": -0.05, "C13": 0.05, "C16": 0.06, "C19": -0.06}, "work_function_eV": {"clean": 5.07, "with_it": 4.28}, "d_band_centre_of_the_bonded_atoms_when_clean_eV": -3.4, "largest_move_of_a_slab_atom_Å": 0.2, "poses_and_their_eV_above_it_on_the_structures_mesh": [["Pt to 2 Pt and 2 Si; C to 1 Si (×2)", 0.0], ["Pt to 2 Pt and 2 Si; C to 1 Si (×2)", 0.13], ["Pt to 3 Pt and 2 Si; C to 1 Si (×2)", 0.18]], "structure_Å": "Pt1 0.00 0.00 0.93; C2 0.84 -1.71 2.08; H3 0.28 -2.58 1.72; C4 2.33 -1.87 1.87; H5 2.65 -2.77 2.45; C6 3.25 -0.71 2.30; H7 3.22 -0.63 3.40; H8 4.29 -0.99 2.06; C9 2.98 0.71 1.72; H10 3.59 1.40 2.33; C11 1.54 1.23 1.80; H12 1.46 2.16 1.23; C13 1.01 1.46 3.21; H14 0.11 2.09 3.15; H15 1.76 2.03 3.80; C16 0.65 0.14 3.92; H17 1.52 -0.28 4.44; H18 -0.11 0.34 4.69; C19 0.09 -0.87 2.94; H20 -0.92 -1.24 3.16; Si(s) -0.55 -0.56 -1.94; Pt(s) -0.29 1.77 -1.19; Pt(s) 1.79 -0.32 -1.16; Si(s) -2.25 0.56 0.11; Si(s) 2.56 -2.34 -0.02; Si(s) 3.68 0.87 -0.07"}, "run_times": ["a search for a fragment's poses with the learned potential PET-MAD (116 atoms): 1,153 s on 16 vCPUs (AMD EPYC).", "relaxations with a learned potential, and not DFT (116 atoms): 39 s on one shared H100.", "rev-vdW-DF2 relaxation of a slab, 4 runs (96 to 116 atoms): 43 to 755 s each on 16 vCPUs (AMD EPYC, Intel Xeon).", "rev-vdW-DF2 single point on a slab, with a search for lower electronic states, 3 runs (96 to 116 atoms): 25 to 732 s each on 16 vCPUs (AMD EPYC, Intel Xeon).", "r²SCAN+rVV10 single point on a slab, with a search for lower electronic states, 2 runs (96 to 116 atoms): 137 to 147 s each on 16 vCPUs (AMD EPYC).", "optB88-vdW single point on a slab, with a search for lower electronic states, 2 runs (96 to 116 atoms): 42 to 45 s each on 16 vCPUs (AMD EPYC).", "RPBE single point on a slab, with a search for lower electronic states, 2 runs (96 to 116 atoms): 25 to 40 s each on 16 vCPUs (AMD EPYC).", "rev-vdW-DF2 force constants of an adsorbate by finite differences in the DFT code, 4 runs (116 atoms): 665 to 2,252 s each on 16 vCPUs (AMD EPYC, Intel Xeon)."]}